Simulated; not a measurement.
{"formula": "BaPt3", "space_group": "R-3m", "property": "electric field gradients and quadrupole couplings", "method": {"name": "r²SCAN", "program": "dft", "known_error": "These runs use's own PAW data, which differ from the ground state's."}, "notes": ["The gradients are for atoms at rest. Vzz is the tensor's principal value of largest size. A coupling is the size of eQVzz/h, for the isotope's tabulated quadrupole moment Q (Stone, IAEA, INDC(NDS)-0833, 2021). A site's number counts its element's sites in the structure's order.", "Spin–orbit coupling is left out, which can move the gradients at and beside Pt. In our tests it moved some heavy elements' by next to nothing, and Bi's in Bi₂Se₃ by over half."], "caution": "Some of these results are doubtful; see the notes after them.", "structure": {"cell": {"a": 4.576, "c": 16.3}, "sites": [["Ba", "3a", 0, 0, 0], ["Pt", "3b", 0, 0, 0.5], ["Pt", "6c", 0, 0, 0.182]], "relaxed_in": "r²SCAN", "starting_structure": "a calculated one from the Alexandria database"}, "values": {"sites": {"Ba": {"Vzz_1e21_V_per_m2": -15.5, "asymmetry": 0.0, "isotope": "137Ba", "quadrupole_coupling_size_MHz": 88.7, "highest_NQR_line_MHz": 44.3}, "Pt1": {"Vzz_1e21_V_per_m2": 13.7, "asymmetry": 0.0, "Vzz_axis": "along c"}, "Pt2": {"Vzz_1e21_V_per_m2": 23.4, "asymmetry": 0.0, "Vzz_axis": "along c (towards a neighbouring Ba)"}}}, "ground_state": {"method": "r²SCAN", "program": "dft", "energy_above_hull_meV_per_atom": 0, "magnetic_order": "none"}, "notes_on_the_results": {"notes": ["By Löwdin's projections in the DFT code, Pt1's d orbitals hold 8.98 electrons, and dxy + dx²−y² − (dxz + dyz)/2 − dz² is −0.44, with z along the axis of Vzz; Pt2's d orbitals hold 9.00 electrons, and dxy + dx²−y² − (dxz + dyz)/2 − dz² is −0.33, with z along the axis of Vzz. These counts move charge from anions to cations, so they compare only between sites with like neighbours, and to about 0.03 electron. A positive imbalance makes Vzz more positive, but uneven p orbitals, which aren't counted, often outweigh it.", "The gradient at Pt1 and Pt2 is what is left of large parts that cancel.", "At Ba, a coarser mesh of k-points may change the gradient by up to a quarter, or by 0.04 × 10²¹ V/m² where it is small.", "We haven't compared a gradient at Pt1 and Pt2 with measurement, so the known error doesn't cover it."]}, "run_times": {"this_property": ["r²SCAN single point with electric field gradients (4 atoms, 12,348 k-points): 2.4 min on 4 vCPUs (Intel Xeon).", "r²SCAN single point with electric field gradients on a coarser k-mesh as a check (4 atoms, 5,324 k-points): 45 s on 4 vCPUs (Intel Xeon).", "r²SCAN single point (4 atoms, 2,560 k-points): 20 s on 4 vCPUs (AMD EPYC).", "Together these used 14 vCPU-minutes."]}}